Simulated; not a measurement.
{"formula": "Mo15N16", "space_group": "Cm", "property": "band gap", "method": {"name": "HSE06, without phonons or spin–orbit coupling", "program": "dft", "known_error": "In our tests HSE06 closed several narrow gaps, of up to 0.3 eV, and an optical one of 0.75 eV. A zero can also be false where the real crystal has a lower symmetry."}, "notes": ["The calculation keeps the crystal's symmetry, so it could miss a gap that needs orbitals or charges to order, or atoms to pair."], "values": {"band_gap_eV": 0.0}, "structure": {"cell": {"a": 9.996, "b": 11.422, "c": 7.471, "beta": 131.95}, "sites": [["Mo", "2a", 0, 0, 0], ["Mo", "2a", 0.2393, 0, 0.5288], ["Mo", "2a", 0.5314, 0, 0.0478], ["Mo", "4b", 0.0129, 0.1293, 0.5221], ["Mo", "4b", 0.0169, 0.3685, 0.5208], ["Mo", "4b", 0.0196, 0.2462, 0.025], ["Mo", "4b", 0.2386, 0.1207, 0.0237], ["Mo", "4b", 0.2394, 0.3791, 0.02], ["Mo", "4b", 0.2403, 0.2486, 0.5243], ["N", "2a", 0.0433, 0, 0.761], ["N", "2a", 0.4536, 0, 0.2621], ["N", "2a", 0.5339, 0, 0.7536], ["N", "2a", 0.9542, 0, 0.2618], ["N", "4b", 0.0355, 0.2506, 0.7574], ["N", "4b", 0.2153, 0.371, 0.2828], ["N", "4b", 0.2206, 0.1238, 0.2909], ["N", "4b", 0.2955, 0.3764, 0.7765], ["N", "4b", 0.3034, 0.1258, 0.7933], ["N", "4b", 0.4531, 0.2513, 0.2535]], "relaxed_in": "r²SCAN", "starting_structure": "a calculated one from the Materials Project"}, "ground_state": {"method": "r²SCAN", "program": "dft", "energy_above_hull_meV_per_atom": 60, "band_gap_eV": 0.0, "magnetic_order": "none"}, "notes_on_the_results": {"notes": ["The remaining notes are on the crystal's structure and ground state.", "The crystal's relaxation began in space group Cc with 62 atoms in the primitive cell, and ended within 0.03 Å of the higher symmetry of space group Cm."]}, "run_times": {"this_property": ["HSE06 single point with band energies (31 atoms, 60 k-points, bands at 11 k-points): 15 min on 16 vCPUs (AMD EPYC).", "HSE06 single point (31 atoms, 60 k-points): 5.3 min on 16 vCPUs (AMD EPYC).", "Together these used 5.3 vCPU-hours."]}}